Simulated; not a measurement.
{"formula": "Ba(SCN)Cl", "space_group": "P2_1/m", "property": "large polarons", "method": {"name": "r²SCAN, by Fröhlich's model and Feynman's solution of it, from the band masses, the Born charges and the vibrations at Γ", "program": "dft", "known_error": "In our tests on six simple semiconductors and halides, the electrons' coupling lay within 20% of the value that follows from measurements in five (listed by Devreese, arXiv:cond-mat/0004497) and was half of it in CuCl (whose measured phonon we took from memory), and holes, edges of d or f bands and compounds of Pb, Bi or Po weren't tested."}, "notes": ["Masses are in electron masses, at the polar phonons' energy from each band edge, and α is the Fröhlich coupling. The model leaves out short-range forces, which can trap a carrier whatever its α.", "Here k is in the reciprocal vectors of the cell that is given.", "The remaining notes are on the crystal's structure and ground state.", "The gap in r²SCAN is typically 20 to 30% too narrow, by our tests."], "caution": "Some of these results are doubtful; see the notes after them.", "values": {"electron_frohlich_coupling": 4.6, "electron_polaron_binding_meV": 120, "electron_polaron_mass_m_e": 4.0, "hole_frohlich_coupling": 7.37, "hole_polaron_binding_meV": null, "hole_polaron_mass_m_e": null, "mean_longitudinal_polar_phonon_meV": 24}, "structure": {"cell": {"a": 5.885, "b": 4.647, "c": 8.723, "beta": 99.24}, "sites": [["Ba", "2e", 0.2101, 0.25, 0.3007], ["C", "2e", 0.3965, 0.25, 0.8461], ["N", "2e", 0.5806, 0.25, 0.8102], ["S", "2e", 0.1413, 0.25, 0.8959], ["Cl", "2e", 0.7472, 0.25, 0.4494]], "relaxed_in": "r²SCAN", "starting_structure": "a measured one from the Crystallography Open Database"}, "ground_state": {"method": "r²SCAN", "program": "dft", "energy_above_hull_meV_per_atom": 80, "magnetic_order": "none"}, "notes_on_the_results": {"notes": ["ε∞ is 3.22 and ε₀ is 7.09, and 1/ε∞ − 1/ε₀, as a mean over directions, is 0.171. The longitudinal polar modes that screen most lie between 19 and 27 meV.", "Electrons, at a point near k = (0, 0.23, 0): the conductivity mass is 1.2, and α uses ⟨√m⟩² = 1.2. Summed over the polar modes, α is 4.60, and with a mean phonon of 24 meV the length √(ħ/2mω) is 11.4 Å. The polaron is bound by 120 meV, and its mass is 4.0. Another valley at a point near k = (0, 0.06, 0.5), 0.08 eV further from the gap, is left out.", "Holes, at the zone-boundary point k = (0.5, 0, 0): the conductivity mass is 2.3, and α uses ⟨√m⟩² = 3.1. Summed over the polar modes, α is 7.37, and with a mean phonon of 24 meV the length √(ħ/2mω) is 7.2 Å. The polaron is bound by 209 meV, and its mass is 210. With the band's anisotropy, the coupling is taken to add to the polaron's mass as α = 9.58 would in a round band. By direction and band, the masses run from about 1.4 to 26 or more, so one mass stands for them only roughly. The polaron's binding and mass count as no value, since so strongly coupled a carrier may well trap itself and hop, which a large polaron's model doesn't describe."]}, "run_times": {"this_property": ["r²SCAN DFPT Γ-point phonons, permittivity and Born charges with their ground state (10 atoms, 36 k-points, further k-points of its own for the field's response): 21 s on 16 vCPUs (Intel Xeon).", "r²SCAN single point with band energies, 2 runs (10 atoms, 36 k-points): 6 s (bands at 105 k-points) and 12 s (bands at 197 k-points) on 16 vCPUs.", "r²SCAN single point with band energies, 4 runs (10 atoms, 36 k-points): from 7 s (bands at 1 k-point) to 13 s (bands at 26 k-points) on 4 vCPUs (Intel Xeon), summing to 43 s.", "Together these used 13 vCPU-minutes."]}}